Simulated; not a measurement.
{"formula": "Ca2MgCrN4", "space_group": "Pmn2_1", "property": "dielectric response", "method": {"name": "r²SCAN perturbation theory, at 0 K", "program": "dft", "known_error": "In our tests against measurements, in r²SCAN, electronic permittivities over 5, in transition metals' compounds, were typically 16% too high (12 crystals), and static ones under 20 in those compounds were 13% off (10, mostly measured at room temperature)."}, "notes": ["The indices and the reflectance, at normal incidence, hold well below the gap and above the vibrations, and the polarisability is by Clausius and Mossotti's relation. A single permittivity is a mean over directions, and the single index and the reflectance follow from the mean electronic permittivity. The principal indices are listed lowest first, and the birefringence is their spread.", "Tensors have x along a and y in the plane of a and b, and a Born tensor is that of the atom at its site's listed position, with a row for each direction of the field. An element's sites are numbered in the structure's order.", "The listed frequencies are harmonic, at Γ and transverse, with each degenerate set given once. Stability away from Γ wasn't calculated.", "The remaining notes are on the crystal's structure and ground state.", "The gap in r²SCAN is typically 20 to 30% too narrow, by our tests."], "caution": "Some of these results are doubtful; see the notes after them.", "structure": {"cell": {"a": 6.875, "b": 6.209, "c": 5.384}, "sites": [["Ca", "4b", 0.2487, 0.1888, 0], ["Mg", "2a", 0, 0.3427, 0.4864], ["Cr", "2a", 0, 0.6689, 0.9769], ["N", "2a", 0, 0.4212, 0.1163], ["N", "2a", 0, 0.6287, 0.6652], ["N", "4b", 0.2193, 0.8111, 0.0455]], "relaxed_in": "r²SCAN", "starting_structure": "a calculated one from the Alexandria database"}, "values": {"static_permittivity": 12.3, "electronic_permittivity": 5.44, "ionic_permittivity": 6.84, "refractive_index": 2.33, "principal_refractive_indices": [2.277, 2.307, 2.409], "birefringence": 0.132, "reflectance_below_the_gap": 0.16, "electronic_polarisability_Å3_per_formula_unit": 16.4, "static_permittivity_tensor": [[13.7, 0, 0], [0, 10.3, 0], [0, 0, 12.8]], "electronic_permittivity_tensor": [[5.8, 0, 0], [0, 5.18, 0], [0, 0, 5.32]], "born_charges_e": [{"site": "Ca", "mean": 2.36, "tensor": [[2.05, 0.35, -0.03], [-0.32, 2.67, 0.13], [0.41, 0.41, 2.38]]}, {"site": "Mg", "mean": 2.22, "tensor": [[2.8, 0, 0], [0, 1.59, -0.17], [0, 0.56, 2.27]]}, {"site": "Cr", "mean": 3.03, "tensor": [[3.6, 0, 0], [0, 2.54, -0.31], [0, -0.28, 2.95]]}, {"site": "N1", "mean": -2.37, "tensor": [[-1.46, 0, 0], [0, -3.72, 0.94], [0, 1.33, -1.94]]}, {"site": "N2", "mean": -2.38, "tensor": [[-1.62, 0, 0], [0, -1.0, -0.28], [0, -0.13, -4.51]]}, {"site": "N3", "mean": -2.62, "tensor": [[-3.71, -1.6, -0.6], [-0.92, -2.38, -0.2], [-0.56, -0.35, -1.76]]}], "infrared_active_frequencies_cm-1": [125, 148, 183, 189, 199, 199, 224, 227, 244, 288, 300, 304, 310, 321, 346, 353, 355, 386, 396, 411, 459, 482, 484, 496, 502, 527, 566, 575, 632, 717, 743, 783, 810, 891, 907], "permittivity_that_each_adds": [0.09, 0.0, 0.06, 0.07, 0.06, 0.01, 1.32, 0.02, 0.0, 1.55, 0.65, 0.0, 0.3, 0.02, 0.05, 0.05, 0.53, 0.05, 0.02, 0.01, 0.0, 0.0, 0.17, 0.07, 0.0, 0.03, 0.01, 0.01, 0.87, 0.03, 0.25, 0.39, 0.08, 0.03, 0.06], "other_optical_frequencies_cm-1": [108, 147, 171, 208, 295, 329, 374, 476, 529, 705], "highest_polar_longitudinal_frequency_cm-1": 936}, "ground_state": {"method": "r²SCAN", "program": "dft", "energy_above_hull_meV_per_atom": 106, "magnetic_order": "none"}, "notes_on_the_results": {"notes": ["The k-mesh may be coarse for the vibrations. It wasn't refined further, since a small error in their forces would change the static permittivity by under 4%.", "Of the 6.84 that the ions add to the mean permittivity, 1.55 comes from the vibration at 288 cm⁻¹ (kinetic energy 55% Mg, 21% N and 18% Cr), 1.32 from that at 224 cm⁻¹ (58% Ca, 23% N and 17% Cr) and 0.87 from that at 632 cm⁻¹ (62% N and 37% Cr). The polar vibrations' mean frequency, weighted by what each adds and taken over inverse squares, is 307 cm⁻¹. That leaves out those under 183 cm⁻¹, which together add only 0.09.", "The lowest optical vibration's kinetic energy is 74% Ca and 21% N, and the highest one's 92% N.", "In this method a strain lowers the structure's energy, so it is mechanically unstable, and these values are for it undistorted."]}, "run_times": {"this_property": ["r²SCAN DFPT Γ-point phonons, permittivity and Born charges with their ground state (16 atoms, 72 k-points, further k-points of its own for the field's response): 51 s on 16 vCPUs (Intel Xeon)."]}}